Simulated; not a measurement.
{"formula": "CdInSbS", "space_group": "R3m", "property": "Seebeck coefficient against doping and temperature", "of": {"carriers": "holes"}, "method": {"name": "Boltzmann equation at a constant relaxation time, on r²SCAN's bands with spin–orbit coupling and without rVV10", "program": "The DFT code and BoltzTraP2 26.3.1", "known_error": "In our tests on six undoped semimetals at 300 K, it had the wrong sign in four, and missed the measured coefficients by 9 to 177 μV/K. In later tests with the DFT code on ScAs and WSi₂, whose bands overlap by over 1 eV, it had the right signs, and missed their small coefficients by up to 7 μV/K. In our tests on 18 doped crystals with gaps under 1 eV in r²SCAN, it missed 76 measured coefficients by 24 μV/K in the median, and nine in ten by under 100."}, "notes": ["BoltzTraP2 interpolated the bands from 158 k-points that symmetry leaves distinct, and misses further points near the edges by about 1 meV.", "Each mass is that of one parabolic band with as many holes and the same conductivity or Seebeck coefficient. Those are of the holes alone, and count the undoped crystal's own among them.", "The values without an axis are for grains of all orientations side by side.", "While one sign of carrier conducts, the coefficient depends on how the relaxation time changes with energy, and not on its length. The second set of values has scattering in proportion to the density of states, which in doped crystals missed measurements by more, nearly always falling short, and sometimes had the wrong sign.", "Doping only moves the Fermi level in the static crystal's bands, which is crude at 10²¹ per cm³. Phonon drag and polarons are left out, and whether the crystal can be so doped or so heated isn't calculated."], "caution": "Some of these results are doubtful; see the notes after them.", "values": {"net_doping_per_cm3": [1e+18, 1e+19, 1e+20, 1e+21], "seebeck_coefficient_microvolt_per_K": {"300 K": [58, 123, 57, null], "600 K": [21, 64, 102, null], "900 K": [2, 25, 116, null]}, "seebeck_coefficient_with_scattering_by_density_of_states_microvolt_per_K": {"300 K": [16, 40, 11, null], "600 K": [-52, -31, 22, null], "900 K": [-70, -63, -1, null]}, "seebeck_coefficient_by_axis_microvolt_per_K": {"a": {"300 K": [94, 137, 62, null], "600 K": [70, 107, 110, null], "900 K": [54, 76, 133, null]}, "c": {"300 K": [-79, 40, -19, null], "600 K": [-142, -124, -25, null], "900 K": [-158, -159, -108, null]}}, "conductivity_over_relaxation_time_1e18_per_ohm_m_s": {"300 K": [1.1, 1.7, 8.7, null], "600 K": [2.7, 2.9, 7.8, null], "900 K": [4.6, 4.6, 7.6, null]}, "conductivity_over_relaxation_time_by_axis_1e18_per_ohm_m_s": {"a": {"300 K": [1.3, 2.2, 12, null], "600 K": [3.2, 3.5, 11, null], "900 K": [5.2, 5.4, 11, null]}, "c": {"300 K": [0.67, 0.72, 1.6, null], "600 K": [1.9, 1.6, 1.3, null], "900 K": [3.4, 3.0, 1.6, null]}}, "undoped_seebeck_coefficient_microvolt_per_K": {"300 K": 41, "600 K": 15, "900 K": -1}, "undoped_seebeck_coefficient_with_scattering_by_density_of_states_microvolt_per_K": {"300 K": 8, "600 K": -54, "900 K": -71}, "undoped_seebeck_coefficient_by_axis_microvolt_per_K": {"a": {"300 K": 79, "600 K": 65, "900 K": 51}, "c": {"300 K": -95, "600 K": -143, "900 K": -158}}, "undoped_conductivity_over_relaxation_time_1e18_per_ohm_m_s": {"300 K": 1.1, "600 K": 2.7, "900 K": 4.6}, "undoped_conductivity_over_relaxation_time_by_axis_1e18_per_ohm_m_s": {"a": {"300 K": 1.3, "600 K": 3.1, "900 K": 5.2}, "c": {"300 K": 0.7, "600 K": 1.9, "900 K": 3.4}}, "undoped_carriers_of_each_sign_per_cm3": {"300 K": 4.2e+18, "600 K": 1.3e+19, "900 K": 2.5e+19}, "fermi_level_below_the_valence_band_top_eV": {"300 K": [0.02, 0.05, 0.17, null], "600 K": [0.01, 0.03, 0.15, null], "900 K": [-0.02, 0.0, 0.12, null]}, "conductivity_mass_in_electron_masses": {"300 K": [0.18, 0.2, 0.32, null], "600 K": [0.27, 0.28, 0.37, null], "900 K": [0.36, 0.36, 0.43, null]}, "seebeck_mass_in_electron_masses": {"300 K": [0.3, 0.33, 0.42, null], "600 K": [0.39, 0.39, 0.44, null], "900 K": [0.44, 0.44, 0.47, null]}, "highest_power_factor_over_relaxation_time_1e10_W_per_m_K2_s": {"300 K": 4.0, "600 K": 8.7, "900 K": 18}, "doping_at_that_power_factor_per_cm3": {"300 K": 3e+19, "600 K": 9e+20, "900 K": 9e+20}, "seebeck_coefficient_at_that_power_factor_microvolt_per_K": {"300 K": 101, "600 K": 50, "900 K": 71}, "with_a_coefficient_of_at_least_100_microvolt_per_K": {"highest_power_factor_over_relaxation_time_1e10_W_per_m_K2_s": {"600 K": 8.2, "900 K": 14}, "doping_at_that_power_factor_per_cm3": {"600 K": 1e+20, "900 K": 2e+20}, "seebeck_coefficient_at_that_power_factor_microvolt_per_K": {"600 K": 104, "900 K": 101}}, "gap_of_these_bands_eV": 0.01}, "structure": {"cell": {"a": 4.421, "c": 21.256}, "sites": [["Cd", "3a", 0, 0, 0], ["In", "3a", 0, 0, 0.4879], ["Sb", "3a", 0, 0, 0.869], ["S", "3a", 0, 0, 0.3689]], "relaxed_in": "r²SCAN+rVV10", "starting_structure": "a guess, made by putting other elements into a structure that a learned potential had relaxed, and scaling its cell"}, "ground_state": {"method": "r²SCAN+rVV10", "program": "dft", "energy_above_hull_meV_per_atom": 70, "magnetic_order": "none"}, "notes_on_the_results": {"notes": ["The undoped crystal's own electrons and holes change the coefficient by 10 μV/K or more up to 10¹⁹ per cm³ at 300 K, up to 10¹⁹ at 600 K and up to 10²⁰ at 900 K, and the second set's often at heavier doping and lower temperature too. Those values hang on the gap, and on giving electrons and holes the same relaxation time. r²SCAN usually makes a gap too narrow. HSE06 gives these bands a gap of 0.04 eV.", "The bands have next to no gap or overlap, against a gap or overlap of under 0.05 eV without spin–orbit coupling. A narrow gap or an overlap can change much with the method, and these results with it.", "Within 0.3 eV of their top, the valence bands have maxima at a point near k = (0, 0, 0.34) (2 valleys). Here k is in the reciprocal axes of the conventional cell. Valleys with a barrier of under 15 meV between them count as one.", "If the real crystal has a gap, even HSE06 may leave it too narrow or closed, since the structure was relaxed without one, which can move the bonds that set it.", "The undoped values hang on the gap, and the coefficient above all on the assumption that electrons and holes have the same relaxation time. At 600 K the two sets disagree even in its sign, so the bands alone don't settle it.", "A null Seebeck coefficient at one doping is where the Fermi level would lie over 0.5 eV beyond the gap, which wasn't calculated.", "The highest power factor is sought among the dopings of 10¹⁷ to 10²¹ per cm³ that give the coefficient the carriers' own sign, and leave the Fermi level within 0.5 eV of the gap. At 600 and 900 K it is still rising at one of those limits. At 600 and 900 K its coefficient is under 100 μV/K in size, so the carriers' own conduction of heat would leave a poor thermoelectric.", "The remaining notes are on the crystal's structure and ground state.", "The ground state's bands, in r²SCAN+rVV10, touch or overlap only slightly, and that functional can close a real gap."]}, "run_times": {"this_property": ["r²SCAN single point, 2 runs (4 atoms): 6 s (108 k-points) and 28 s (2,048 k-points) on 4 vCPUs (AMD EPYC).", "r²SCAN single point with band energies, 2 runs (4 atoms, 392 k-points): 9 s (bands at 3 k-points) and 20 s (bands at 213 k-points) on 4 vCPUs (AMD EPYC).", "r²SCAN single point with band energies (4 atoms, 392 k-points, bands at 663 k-points): 11 s on 16 vCPUs (AMD EPYC).", "r²SCAN+SOC single point with band energies, 4 runs (4 atoms, 500 k-points): from 10 s (bands at 42 k-points) to 14 s (bands at 54 k-points) on 16 vCPUs (AMD EPYC), summing to 48 s.", "BoltzTraP2, band interpolation and Boltzmann transport (4 atoms, 6 bands, 158 irreducible k-points): 15 s on 4 vCPUs (AMD EPYC).", "BoltzTraP2, band interpolation and search for valleys (4 atoms, 6 bands, 158 irreducible k-points): 12 s on 4 vCPUs (AMD EPYC).", "Together these used 22 vCPU-minutes."]}}